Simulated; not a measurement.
{"formula": "AgHg2AlSe4", "space_group": "I-42m", "property": "refractive index and optical absorption", "method": {"name": "r²SCAN+rVV10 by independent particles, moved to HSE06's gap, without excitons, local fields, phonons or spin–orbit coupling", "program": "dft", "known_error": "In our tests on 54 crystals with direct gaps over 1.2 eV, it missed the refractive index measured below the gap by 3% on average, while Abbe numbers were about a quarter too high, and absorption near the edge was often only half the measured."}, "notes": ["The onsets share the error of HSE06's gap. In our tests on 80 compounds of Cu or Ag, HSE06 missed the measured gap by 0.35 eV on average, and was usually too narrow.", "The remaining notes are on the crystal's structure and ground state.", "The ground state's two gaps alone don't show whether spin–orbit coupling has inverted the bands.", "r²SCAN+rVV10 puts Cu's and Ag's filled d levels too high, so such a compound's gap is typically 0.6 to 1.1 eV too narrow, and can close."], "caution": "Some of these results are doubtful; see the notes after them.", "values": {"refractive_index_at_long_wavelengths": 2.83, "electronic_permittivity": 8.0, "refractive_index_at_589_nm": 3.01, "refractive_index_at_589_nm_by_polarisation": {"across c": 3.02, "along c": 3.0}, "birefringence_at_long_wavelengths": 0.006, "birefringence_at_589_nm": 0.012, "abbe_number": null, "onset_of_direct_absorption_at_1_per_μm_eV": 1.06, "onset_above_band_gap_eV": 0.07, "onset_of_direct_absorption_at_10_per_μm_eV": 2.37, "direct_absorption_at_589_nm_per_μm": 7.7, "efficiency_of_an_ideal_solar_cell_0.5_μm_thick_by_direct_absorption_percent": 29.4}, "structure": {"cell": {"a": 6.064, "c": 11.554}, "sites": [["Ag", "2a", 0, 0, 0], ["Hg", "4d", 0, 0.5, 0.25], ["Al", "2b", 0, 0, 0.5], ["Se", "8i", 0.233, 0.233, 0.3857]], "relaxed_in": "r²SCAN+rVV10", "starting_structure": "a calculated one from the Alexandria database"}, "ground_state": {"method": "r²SCAN+rVV10", "program": "dft", "energy_above_hull_meV_per_atom": 17, "magnetic_order": "none"}, "notes_on_the_results": {"notes": ["Every transition is moved up by 0.56 eV, which makes the least direct gap 0.99 eV, as in HSE06. That is also its band gap.", "The transition across r²SCAN+rVV10's least direct gap, at Γ, is allowed: its Kane energy 2|p|²/m is 2.3 eV, as a mean over polarisations (0.00 across c and 6.8 along c). Another strong transition lies only 0.08 eV higher, and isn't counted.", "The polarisations' onsets lie close together: their spread, from where one reaches 1 per μm to where all do, is 0.08 eV.", "Up to 8 eV, the mean ε₂, smoothed, has peaks of 7.3 at 3.0 eV, 6.5 at 3.9 eV, 6.2 at 5.2 eV and 8.0 at 7.4 eV.", "Light of 589 nm lies above the direct gap, so the index there is the real part of a complex one, which we haven't tested and which can change fast with the wavelength. The mean index rises by 0.2854 from 656 to 486 nm, for an Abbe number of 7.1, which doesn't count, since the crystal absorbs at or near those wavelengths.", "Sunlight (AM1.5G) offers 48.9 mA/cm² above the band gap of 0.99 eV, of which a film 500 nm thick on a mirror, with no reflection at its front, absorbs 45.8. With only the radiative loss of a perfect absorber with that gap, a film's efficiency would be 29.4%. That is as uncertain as the absorption near the edge.", "The shift exceeds the gap that it corrects, so the strength of the absorption near the edge is uncertain.", "Spin–orbit coupling, which is left out, narrows the least direct gap by 0.09 eV, and may move the onsets by as much."]}, "run_times": {"this_property": ["HSE06 single point with band energies (8 atoms, 75 k-points, bands at 2 k-points): 49 s on 16 vCPUs (AMD EPYC).", "HSE06 single point (8 atoms, 75 k-points): 80 s on 16 vCPUs (Intel Xeon).", "r²SCAN+rVV10 single point with independent-particle optics, 2 runs (8 atoms, 147 k-points): 19 s (1 k-point for the optics, 11 empty bands) and 1.7 min (39 empty bands) on 4 vCPUs (AMD EPYC).", "Together these used 42 vCPU-minutes."]}}